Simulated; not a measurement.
{"series": "on α-cristobalite SiO₂(101) with 4.9 single silanols per nm²: first M(NMe₂)₄ binds at O–H and loses NMe₂ as HNMe₂; and in this step H₂O replaces the grafted group's NMe₂ with OH, releasing HNMe₂", "what_changes": "the central atom M", "about": "These values are gathered from the members' own records, and the series may have further members that aren't given here. A pair of members is compared in the methods that have both. The methods disagree on it if two put it in opposite orders, each by more than any stated margin, and it's otherwise too close to tell if one is within that margin. Signs are counted likewise. A percentage is null where the mean size is within the margin. Agreement between methods doesn't show that they're right.", "quantities": [{"quantity": "the barrier from the lowest earlier minimum on the surface to the saddle, in eV", "methods_and_checks": [{"for": ["Mo", "Sn", "V"], "about": "Plane-wave PAW DFT on slabs in the DFT code, with no zero-point terms. A learned potential proposed the structures, r²SCAN+rVV10 converged them, and any other method is a single point on those. This sort of step missed our check against measurements. Against 4 measured apparent activation energies, of silanes with silica's OH and of water with Al–CH₃, with zero-point terms added, r²SCAN+rVV10 was off by 0.27 eV on average (31% of their mean size), and too low in 2. On the same structures the error was 0.26 eV (30%) in HSE06-D3(BJ), 0.28 eV (33%) in rev-vdW-DF2, 0.48 eV (56%) in RPBE. Of 5 differences over 0.3 eV between those cases, r²SCAN+rVV10 had the right sign in 3, and was off by 0.45 eV (55%) on average. One reference was measured in supercritical CO₂, and one is our slope through two measured rates. No barrier of a metal precursor, or on a nitride, was checked. As a rough test of energies, one molecule's ligand exchanges in r²SCAN+rVV10 released this share of a whole cycle's measured heat, which includes the film's condensation: 72% for Al₂O₃. RPBE has no dispersion term, so can put a state that dispersion binds, as it does a large adsorbed molecule, far too high. The methods' agreement is therefore also counted without it. A value “on a cluster” is a hybrid's on the slab, corrected to the named method on a cluster that is cut from it, and so isn't independent of that hybrid's."}, {"for": ["Zr"], "about": "Plane-wave PAW DFT on slabs in the DFT code, with no zero-point terms. A learned potential proposed the structures, r²SCAN+rVV10 converged them, and any other method is a single point on those. This sort of step missed our check against measurements. Against 4 measured apparent activation energies, of silanes with silica's OH and of water with Al–CH₃, with zero-point terms added, r²SCAN+rVV10 was off by 0.27 eV on average (31% of their mean size), and too low in 2. On the same structures the error was 0.26 eV (30%) in HSE06-D3(BJ), 0.28 eV (33%) in rev-vdW-DF2, 0.48 eV (56%) in RPBE. Of 5 differences over 0.3 eV between those cases, r²SCAN+rVV10 had the right sign in 3, and was off by 0.45 eV (55%) on average. One reference was measured in supercritical CO₂, and one is our slope through two measured rates. No barrier of a metal precursor, or on a nitride, was checked. As a rough test of energies, one molecule's ligand exchanges in r²SCAN+rVV10 released this share of a whole cycle's measured heat, which includes the film's condensation: 72% for Al₂O₃. RPBE has no dispersion term, so can put a state that dispersion binds, as it does a large adsorbed molecule, far too high. The methods' agreement is therefore also counted without it."}], "members": [{"member": "Mo", "note": "Its own record lists a doubt.", "r²SCAN+rVV10": 0.21, "CCSD(T) on a cluster": 0.26, "HSE06-D3(BJ)": 0.35, "rev-vdW-DF2": 0.31, "RPBE": 0.55, "ωB97M-V": 0.24}, {"member": "Sn", "note": "Its own record lists a doubt.", "r²SCAN+rVV10": 0.17, "CCSD(T) on a cluster": 0.4, "HSE06-D3(BJ)": 0.32, "rev-vdW-DF2": 0.22, "RPBE": 0.48, "ωB97M-V": 0.35}, {"member": "V", "note": "Its own record lists a doubt. Its path was built on a form of the surface that lies above the prepared one, by 0.25 eV in r²SCAN+rVV10.", "r²SCAN+rVV10": 0.28, "CCSD(T) on a cluster": 0.33, "HSE06-D3(BJ)": 0.37, "rev-vdW-DF2": 0.33, "RPBE": 0.46, "ωB97M-V": 0.34}, {"member": "Zr", "note": "Other bonds changed too, so its value isn't this step's."}], "agreement": {"margin": 0.03, "all methods but CCSD(T) on a cluster and RPBE": {"on_each_member's_sign": {"agree": 3, "disagree": 0}, "on_each_pair's_order": {"agree": 0, "disagree": 1, "too_close_to_tell": 2}}, "all methods": {"on_each_member's_sign": {"agree": 3, "disagree": 0}, "on_each_pair's_order": {"agree": 0, "disagree": 3}}, "HSE06-D3(BJ) against r²SCAN+rVV10": {"on_each_member's_sign": {"agree": 3, "disagree": 0}, "on_each_pair's_order": {"agree": 1, "disagree": 0, "too_close_to_tell": 2}, "mean_difference": 0.127, "mean_absolute_difference_as_percent_of_the_mean_size": 57.6, "mean_absolute_difference_in_changes_between_members_as_percent_of_their_mean_size": 54.5}, "rev-vdW-DF2 against r²SCAN+rVV10": {"on_each_member's_sign": {"agree": 3, "disagree": 0}, "on_each_pair's_order": {"agree": 2, "disagree": 0, "too_close_to_tell": 1}, "mean_difference": 0.0667, "mean_absolute_difference_as_percent_of_the_mean_size": 30.3, "mean_absolute_difference_in_changes_between_members_as_percent_of_their_mean_size": 45.5}, "ωB97M-V against r²SCAN+rVV10": {"on_each_member's_sign": {"agree": 3, "disagree": 0}, "on_each_pair's_order": {"agree": 1, "disagree": 1, "too_close_to_tell": 1}, "mean_difference": 0.09, "mean_absolute_difference_as_percent_of_the_mean_size": 40.9, "mean_absolute_difference_in_changes_between_members_as_percent_of_their_mean_size": 136.4}, "CCSD(T) on a cluster against r²SCAN+rVV10": {"on_each_member's_sign": {"agree": 3, "disagree": 0}, "on_each_pair's_order": {"agree": 1, "disagree": 2}, "mean_difference": 0.11, "mean_absolute_difference_as_percent_of_the_mean_size": 50.0, "mean_absolute_difference_in_changes_between_members_as_percent_of_their_mean_size": 163.6}, "RPBE against r²SCAN+rVV10": {"on_each_member's_sign": {"agree": 3, "disagree": 0}, "on_each_pair's_order": {"agree": 1, "disagree": 1, "too_close_to_tell": 1}, "mean_difference": 0.277, "mean_absolute_difference_as_percent_of_the_mean_size": 125.8, "mean_absolute_difference_in_changes_between_members_as_percent_of_their_mean_size": 145.5}}}, {"quantity": "the largest rise on the whole way from the reactants to the products, any desorption included, in eV", "methods_and_checks": [{"for": ["Mo", "Sn", "V"], "about": "Plane-wave PAW DFT on slabs in the DFT code, with no zero-point terms. A learned potential proposed the structures, r²SCAN+rVV10 converged them, and any other method is a single point on those. This sort of step missed our check against measurements. Against 4 measured apparent activation energies, of silanes with silica's OH and of water with Al–CH₃, with zero-point terms added, r²SCAN+rVV10 was off by 0.27 eV on average (31% of their mean size), and too low in 2. On the same structures the error was 0.26 eV (30%) in HSE06-D3(BJ), 0.28 eV (33%) in rev-vdW-DF2, 0.48 eV (56%) in RPBE. Of 5 differences over 0.3 eV between those cases, r²SCAN+rVV10 had the right sign in 3, and was off by 0.45 eV (55%) on average. One reference was measured in supercritical CO₂, and one is our slope through two measured rates. No barrier of a metal precursor, or on a nitride, was checked. As a rough test of energies, one molecule's ligand exchanges in r²SCAN+rVV10 released this share of a whole cycle's measured heat, which includes the film's condensation: 72% for Al₂O₃. RPBE has no dispersion term, so can put a state that dispersion binds, as it does a large adsorbed molecule, far too high. The methods' agreement is therefore also counted without it. A value “on a cluster” is a hybrid's on the slab, corrected to the named method on a cluster that is cut from it, and so isn't independent of that hybrid's."}, {"for": ["Zr"], "about": "Plane-wave PAW DFT on slabs in the DFT code, with no zero-point terms. A learned potential proposed the structures, r²SCAN+rVV10 converged them, and any other method is a single point on those. This sort of step missed our check against measurements. Against 4 measured apparent activation energies, of silanes with silica's OH and of water with Al–CH₃, with zero-point terms added, r²SCAN+rVV10 was off by 0.27 eV on average (31% of their mean size), and too low in 2. On the same structures the error was 0.26 eV (30%) in HSE06-D3(BJ), 0.28 eV (33%) in rev-vdW-DF2, 0.48 eV (56%) in RPBE. Of 5 differences over 0.3 eV between those cases, r²SCAN+rVV10 had the right sign in 3, and was off by 0.45 eV (55%) on average. One reference was measured in supercritical CO₂, and one is our slope through two measured rates. No barrier of a metal precursor, or on a nitride, was checked. As a rough test of energies, one molecule's ligand exchanges in r²SCAN+rVV10 released this share of a whole cycle's measured heat, which includes the film's condensation: 72% for Al₂O₃. RPBE has no dispersion term, so can put a state that dispersion binds, as it does a large adsorbed molecule, far too high. The methods' agreement is therefore also counted without it."}], "members": [{"member": "Mo", "note": "Its own record lists a doubt.", "r²SCAN+rVV10": 0.92, "CCSD(T) on a cluster": 1.04, "HSE06-D3(BJ)": 0.86, "rev-vdW-DF2": 0.84, "RPBE": 0.55, "ωB97M-V": 0.95}, {"member": "Sn", "note": "Its own record lists a doubt.", "r²SCAN+rVV10": 0.8, "CCSD(T) on a cluster": 0.74, "HSE06-D3(BJ)": 0.68, "rev-vdW-DF2": 0.68, "RPBE": 0.48, "ωB97M-V": 0.68}, {"member": "V", "note": "Its own record lists a doubt. Its path was built on a form of the surface that lies above the prepared one, by 0.25 eV in r²SCAN+rVV10.", "r²SCAN+rVV10": 0.73, "CCSD(T) on a cluster": 0.8, "HSE06-D3(BJ)": 0.61, "rev-vdW-DF2": 0.63, "RPBE": 0.46, "ωB97M-V": 0.64}, {"member": "Zr", "note": "Other bonds changed too, so its value isn't this step's."}], "agreement": {"margin": 0.03, "all methods but CCSD(T) on a cluster and RPBE": {"on_each_member's_sign": {"agree": 3, "disagree": 0}, "on_each_pair's_order": {"agree": 3, "disagree": 0}}, "all methods": {"on_each_member's_sign": {"agree": 3, "disagree": 0}, "on_each_pair's_order": {"agree": 2, "disagree": 1}}, "HSE06-D3(BJ) against r²SCAN+rVV10": {"on_each_member's_sign": {"agree": 3, "disagree": 0}, "on_each_pair's_order": {"agree": 3, "disagree": 0}, "mean_difference": -0.1, "mean_absolute_difference_as_percent_of_the_mean_size": 12.2, "mean_absolute_difference_in_changes_between_members_as_percent_of_their_mean_size": 31.6}, "rev-vdW-DF2 against r²SCAN+rVV10": {"on_each_member's_sign": {"agree": 3, "disagree": 0}, "on_each_pair's_order": {"agree": 3, "disagree": 0}, "mean_difference": -0.1, "mean_absolute_difference_as_percent_of_the_mean_size": 12.2, "mean_absolute_difference_in_changes_between_members_as_percent_of_their_mean_size": 21.1}, "ωB97M-V against r²SCAN+rVV10": {"on_each_member's_sign": {"agree": 3, "disagree": 0}, "on_each_pair's_order": {"agree": 3, "disagree": 0}, "mean_difference": -0.06, "mean_absolute_difference_as_percent_of_the_mean_size": 9.8, "mean_absolute_difference_in_changes_between_members_as_percent_of_their_mean_size": 78.9}, "CCSD(T) on a cluster against r²SCAN+rVV10": {"on_each_member's_sign": {"agree": 3, "disagree": 0}, "on_each_pair's_order": {"agree": 2, "disagree": 1}, "mean_difference": 0.0433, "mean_absolute_difference_as_percent_of_the_mean_size": 10.2, "mean_absolute_difference_in_changes_between_members_as_percent_of_their_mean_size": 94.7}, "RPBE against r²SCAN+rVV10": {"on_each_member's_sign": {"agree": 3, "disagree": 0}, "on_each_pair's_order": {"agree": 2, "disagree": 0, "too_close_to_tell": 1}, "mean_difference": -0.32, "mean_absolute_difference_as_percent_of_the_mean_size": 39.2, "mean_absolute_difference_in_changes_between_members_as_percent_of_their_mean_size": 52.6}}}, {"quantity": "the saddle's energy from the gas, in eV", "methods_and_checks": [{"for": ["Mo", "Sn", "V"], "about": "Plane-wave PAW DFT on slabs in the DFT code, with no zero-point terms. A learned potential proposed the structures, r²SCAN+rVV10 converged them, and any other method is a single point on those. This sort of step missed our check against measurements. Against 4 measured apparent activation energies, of silanes with silica's OH and of water with Al–CH₃, with zero-point terms added, r²SCAN+rVV10 was off by 0.27 eV on average (31% of their mean size), and too low in 2. On the same structures the error was 0.26 eV (30%) in HSE06-D3(BJ), 0.28 eV (33%) in rev-vdW-DF2, 0.48 eV (56%) in RPBE. Of 5 differences over 0.3 eV between those cases, r²SCAN+rVV10 had the right sign in 3, and was off by 0.45 eV (55%) on average. One reference was measured in supercritical CO₂, and one is our slope through two measured rates. No barrier of a metal precursor, or on a nitride, was checked. As a rough test of energies, one molecule's ligand exchanges in r²SCAN+rVV10 released this share of a whole cycle's measured heat, which includes the film's condensation: 72% for Al₂O₃. RPBE has no dispersion term, so can put a state that dispersion binds, as it does a large adsorbed molecule, far too high. The methods' agreement is therefore also counted without it. A value “on a cluster” is a hybrid's on the slab, corrected to the named method on a cluster that is cut from it, and so isn't independent of that hybrid's."}, {"for": ["Zr"], "about": "Plane-wave PAW DFT on slabs in the DFT code, with no zero-point terms. A learned potential proposed the structures, r²SCAN+rVV10 converged them, and any other method is a single point on those. This sort of step missed our check against measurements. Against 4 measured apparent activation energies, of silanes with silica's OH and of water with Al–CH₃, with zero-point terms added, r²SCAN+rVV10 was off by 0.27 eV on average (31% of their mean size), and too low in 2. On the same structures the error was 0.26 eV (30%) in HSE06-D3(BJ), 0.28 eV (33%) in rev-vdW-DF2, 0.48 eV (56%) in RPBE. Of 5 differences over 0.3 eV between those cases, r²SCAN+rVV10 had the right sign in 3, and was off by 0.45 eV (55%) on average. One reference was measured in supercritical CO₂, and one is our slope through two measured rates. No barrier of a metal precursor, or on a nitride, was checked. As a rough test of energies, one molecule's ligand exchanges in r²SCAN+rVV10 released this share of a whole cycle's measured heat, which includes the film's condensation: 72% for Al₂O₃. RPBE has no dispersion term, so can put a state that dispersion binds, as it does a large adsorbed molecule, far too high. The methods' agreement is therefore also counted without it."}], "members": [{"member": "Mo", "note": "Its own record lists a doubt.", "r²SCAN+rVV10": -0.46, "CCSD(T) on a cluster": -0.32, "HSE06-D3(BJ)": -0.27, "rev-vdW-DF2": -0.3, "RPBE": 0.34, "ωB97M-V": -0.34}, {"member": "Sn", "note": "Its own record lists a doubt.", "r²SCAN+rVV10": -0.62, "CCSD(T) on a cluster": -0.32, "HSE06-D3(BJ)": -0.41, "rev-vdW-DF2": -0.49, "RPBE": 0.14, "ωB97M-V": -0.37}, {"member": "V", "note": "Its own record lists a doubt. Its path was built on a form of the surface that lies above the prepared one, by 0.25 eV in r²SCAN+rVV10.", "r²SCAN+rVV10": -0.35, "CCSD(T) on a cluster": -0.21, "HSE06-D3(BJ)": -0.16, "rev-vdW-DF2": -0.19, "RPBE": 0.39, "ωB97M-V": -0.18}, {"member": "Zr", "note": "Other bonds changed too, so its value isn't this step's."}], "agreement": {"margin": 0.03, "all methods but CCSD(T) on a cluster and RPBE": {"on_each_member's_sign": {"agree": 3, "disagree": 0}, "on_each_pair's_order": {"agree": 2, "disagree": 0, "too_close_to_tell": 1}}, "all methods": {"on_each_member's_sign": {"agree": 0, "disagree": 3}, "on_each_pair's_order": {"agree": 2, "disagree": 0, "too_close_to_tell": 1}}, "HSE06-D3(BJ) against r²SCAN+rVV10": {"on_each_member's_sign": {"agree": 3, "disagree": 0}, "on_each_pair's_order": {"agree": 3, "disagree": 0}, "mean_difference": 0.197, "mean_absolute_difference_as_percent_of_the_mean_size": 41.3, "mean_absolute_difference_in_changes_between_members_as_percent_of_their_mean_size": 7.4}, "rev-vdW-DF2 against r²SCAN+rVV10": {"on_each_member's_sign": {"agree": 3, "disagree": 0}, "on_each_pair's_order": {"agree": 3, "disagree": 0}, "mean_difference": 0.15, "mean_absolute_difference_as_percent_of_the_mean_size": 31.5, "mean_absolute_difference_in_changes_between_members_as_percent_of_their_mean_size": 11.1}, "ωB97M-V against r²SCAN+rVV10": {"on_each_member's_sign": {"agree": 3, "disagree": 0}, "on_each_pair's_order": {"agree": 2, "disagree": 0, "too_close_to_tell": 1}, "mean_difference": 0.18, "mean_absolute_difference_as_percent_of_the_mean_size": 37.8, "mean_absolute_difference_in_changes_between_members_as_percent_of_their_mean_size": 48.1}, "CCSD(T) on a cluster against r²SCAN+rVV10": {"on_each_member's_sign": {"agree": 3, "disagree": 0}, "on_each_pair's_order": {"agree": 2, "disagree": 0, "too_close_to_tell": 1}, "mean_difference": 0.193, "mean_absolute_difference_as_percent_of_the_mean_size": 40.6, "mean_absolute_difference_in_changes_between_members_as_percent_of_their_mean_size": 59.3}, "RPBE against r²SCAN+rVV10": {"on_each_member's_sign": {"agree": 0, "disagree": 3}, "on_each_pair's_order": {"agree": 3, "disagree": 0}, "mean_difference": 0.767, "mean_absolute_difference_as_percent_of_the_mean_size": 160.8, "mean_absolute_difference_in_changes_between_members_as_percent_of_their_mean_size": 22.2}}}, {"quantity": "the adsorption energy, in eV", "methods_and_checks": [{"for": ["Mo", "Sn", "V"], "about": "Plane-wave PAW DFT on slabs in the DFT code, with no zero-point terms. A learned potential proposed the structures, r²SCAN+rVV10 converged them, and any other method is a single point on those. This sort of step missed our check against measurements. Against 4 measured apparent activation energies, of silanes with silica's OH and of water with Al–CH₃, with zero-point terms added, r²SCAN+rVV10 was off by 0.27 eV on average (31% of their mean size), and too low in 2. On the same structures the error was 0.26 eV (30%) in HSE06-D3(BJ), 0.28 eV (33%) in rev-vdW-DF2, 0.48 eV (56%) in RPBE. Of 5 differences over 0.3 eV between those cases, r²SCAN+rVV10 had the right sign in 3, and was off by 0.45 eV (55%) on average. One reference was measured in supercritical CO₂, and one is our slope through two measured rates. No barrier of a metal precursor, or on a nitride, was checked. As a rough test of energies, one molecule's ligand exchanges in r²SCAN+rVV10 released this share of a whole cycle's measured heat, which includes the film's condensation: 72% for Al₂O₃. RPBE has no dispersion term, so can put a state that dispersion binds, as it does a large adsorbed molecule, far too high. The methods' agreement is therefore also counted without it. A value “on a cluster” is a hybrid's on the slab, corrected to the named method on a cluster that is cut from it, and so isn't independent of that hybrid's."}, {"for": ["Zr"], "about": "Plane-wave PAW DFT on slabs in the DFT code, with no zero-point terms. A learned potential proposed the structures, r²SCAN+rVV10 converged them, and any other method is a single point on those. This sort of step missed our check against measurements. Against 4 measured apparent activation energies, of silanes with silica's OH and of water with Al–CH₃, with zero-point terms added, r²SCAN+rVV10 was off by 0.27 eV on average (31% of their mean size), and too low in 2. On the same structures the error was 0.26 eV (30%) in HSE06-D3(BJ), 0.28 eV (33%) in rev-vdW-DF2, 0.48 eV (56%) in RPBE. Of 5 differences over 0.3 eV between those cases, r²SCAN+rVV10 had the right sign in 3, and was off by 0.45 eV (55%) on average. One reference was measured in supercritical CO₂, and one is our slope through two measured rates. No barrier of a metal precursor, or on a nitride, was checked. As a rough test of energies, one molecule's ligand exchanges in r²SCAN+rVV10 released this share of a whole cycle's measured heat, which includes the film's condensation: 72% for Al₂O₃. RPBE has no dispersion term, so can put a state that dispersion binds, as it does a large adsorbed molecule, far too high. The methods' agreement is therefore also counted without it."}], "members": [{"member": "Mo", "note": "Its own record lists a doubt.", "r²SCAN+rVV10": -0.67, "CCSD(T) on a cluster": -0.58, "HSE06-D3(BJ)": -0.61, "rev-vdW-DF2": -0.6, "RPBE": -0.21, "ωB97M-V": -0.58}, {"member": "Sn", "note": "Its own record lists a doubt.", "r²SCAN+rVV10": -0.78, "CCSD(T) on a cluster": -0.73, "HSE06-D3(BJ)": -0.73, "rev-vdW-DF2": -0.72, "RPBE": -0.34, "ωB97M-V": -0.72}, {"member": "V", "note": "Its own record lists a doubt. Its path was built on a form of the surface that lies above the prepared one, by 0.25 eV in r²SCAN+rVV10.", "r²SCAN+rVV10": -0.62, "CCSD(T) on a cluster": -0.54, "HSE06-D3(BJ)": -0.53, "rev-vdW-DF2": -0.52, "RPBE": -0.08, "ωB97M-V": -0.53}, {"member": "Zr", "note": "Its own record lists a doubt. It counts from a metastable form of the surface, which other members may not. Its barrier is out of a deeper well, in which a bond has already changed.", "r²SCAN+rVV10": -0.79, "HSE06-D3(BJ)": -0.62, "rev-vdW-DF2": -0.64, "RPBE": -0.06, "ωB97M-V": -0.75}], "agreement": {"margin": 0.03, "all methods but CCSD(T) on a cluster and RPBE": {"on_each_member's_sign": {"agree": 4, "disagree": 0}, "on_each_pair's_order": {"agree": 4, "disagree": 0, "too_close_to_tell": 2}}, "all methods": {"on_each_member's_sign": {"agree": 4, "disagree": 0}, "on_each_pair's_order": {"agree": 3, "disagree": 1, "too_close_to_tell": 2}}, "HSE06-D3(BJ) against r²SCAN+rVV10": {"on_each_member's_sign": {"agree": 4, "disagree": 0}, "on_each_pair's_order": {"agree": 4, "disagree": 0, "too_close_to_tell": 2}, "mean_difference": 0.0925, "mean_absolute_difference_as_percent_of_the_mean_size": 12.9, "mean_absolute_difference_in_changes_between_members_as_percent_of_their_mean_size": 62.9}, "rev-vdW-DF2 against r²SCAN+rVV10": {"on_each_member's_sign": {"agree": 4, "disagree": 0}, "on_each_pair's_order": {"agree": 5, "disagree": 0, "too_close_to_tell": 1}, "mean_difference": 0.095, "mean_absolute_difference_as_percent_of_the_mean_size": 13.3, "mean_absolute_difference_in_changes_between_members_as_percent_of_their_mean_size": 48.4}, "ωB97M-V against r²SCAN+rVV10": {"on_each_member's_sign": {"agree": 4, "disagree": 0}, "on_each_pair's_order": {"agree": 5, "disagree": 0, "too_close_to_tell": 1}, "mean_difference": 0.07, "mean_absolute_difference_as_percent_of_the_mean_size": 9.8, "mean_absolute_difference_in_changes_between_members_as_percent_of_their_mean_size": 29.0}, "RPBE against r²SCAN+rVV10": {"on_each_member's_sign": {"agree": 4, "disagree": 0}, "on_each_pair's_order": {"agree": 3, "disagree": 1, "too_close_to_tell": 2}, "mean_difference": 0.542, "mean_absolute_difference_as_percent_of_the_mean_size": 75.9, "mean_absolute_difference_in_changes_between_members_as_percent_of_their_mean_size": 153.2}, "CCSD(T) on a cluster against r²SCAN+rVV10": {"on_each_member's_sign": {"agree": 3, "disagree": 0}, "on_each_pair's_order": {"agree": 3, "disagree": 0}, "mean_difference": 0.0733, "mean_absolute_difference_as_percent_of_the_mean_size": 10.6, "mean_absolute_difference_in_changes_between_members_as_percent_of_their_mean_size": 25.0}}}, {"quantity": "the reaction energy, in eV", "methods_and_checks": [{"for": ["Mo", "Sn", "V"], "about": "Plane-wave PAW DFT on slabs in the DFT code, with no zero-point terms. A learned potential proposed the structures, r²SCAN+rVV10 converged them, and any other method is a single point on those. This sort of step missed our check against measurements. Against 4 measured apparent activation energies, of silanes with silica's OH and of water with Al–CH₃, with zero-point terms added, r²SCAN+rVV10 was off by 0.27 eV on average (31% of their mean size), and too low in 2. On the same structures the error was 0.26 eV (30%) in HSE06-D3(BJ), 0.28 eV (33%) in rev-vdW-DF2, 0.48 eV (56%) in RPBE. Of 5 differences over 0.3 eV between those cases, r²SCAN+rVV10 had the right sign in 3, and was off by 0.45 eV (55%) on average. One reference was measured in supercritical CO₂, and one is our slope through two measured rates. No barrier of a metal precursor, or on a nitride, was checked. As a rough test of energies, one molecule's ligand exchanges in r²SCAN+rVV10 released this share of a whole cycle's measured heat, which includes the film's condensation: 72% for Al₂O₃. RPBE has no dispersion term, so can put a state that dispersion binds, as it does a large adsorbed molecule, far too high. The methods' agreement is therefore also counted without it. A value “on a cluster” is a hybrid's on the slab, corrected to the named method on a cluster that is cut from it, and so isn't independent of that hybrid's."}, {"for": ["Zr"], "about": "Plane-wave PAW DFT on slabs in the DFT code, with no zero-point terms. A learned potential proposed the structures, r²SCAN+rVV10 converged them, and any other method is a single point on those. This sort of step missed our check against measurements. Against 4 measured apparent activation energies, of silanes with silica's OH and of water with Al–CH₃, with zero-point terms added, r²SCAN+rVV10 was off by 0.27 eV on average (31% of their mean size), and too low in 2. On the same structures the error was 0.26 eV (30%) in HSE06-D3(BJ), 0.28 eV (33%) in rev-vdW-DF2, 0.48 eV (56%) in RPBE. Of 5 differences over 0.3 eV between those cases, r²SCAN+rVV10 had the right sign in 3, and was off by 0.45 eV (55%) on average. One reference was measured in supercritical CO₂, and one is our slope through two measured rates. No barrier of a metal precursor, or on a nitride, was checked. As a rough test of energies, one molecule's ligand exchanges in r²SCAN+rVV10 released this share of a whole cycle's measured heat, which includes the film's condensation: 72% for Al₂O₃. RPBE has no dispersion term, so can put a state that dispersion binds, as it does a large adsorbed molecule, far too high. The methods' agreement is therefore also counted without it."}], "members": [{"member": "Mo", "note": "Its own record lists a doubt.", "r²SCAN+rVV10": -0.33, "HSE06-D3(BJ)": -0.25, "rev-vdW-DF2": -0.21, "RPBE": -0.39, "ωB97M-V": -0.39}, {"member": "Sn", "note": "Its own record lists a doubt.", "r²SCAN+rVV10": -0.32, "HSE06-D3(BJ)": -0.24, "rev-vdW-DF2": -0.25, "RPBE": -0.59, "ωB97M-V": -0.29}, {"member": "V", "note": "Its own record lists a doubt. Its path was built on a form of the surface that lies above the prepared one, by 0.25 eV in r²SCAN+rVV10.", "r²SCAN+rVV10": -0.4, "HSE06-D3(BJ)": -0.39, "rev-vdW-DF2": -0.35, "RPBE": -0.78, "ωB97M-V": -0.41}, {"member": "Zr", "note": "Its own record lists a doubt. It counts from a metastable form of the surface, which other members may not. Its barrier is out of a deeper well, in which a bond has already changed.", "r²SCAN+rVV10": -0.66, "HSE06-D3(BJ)": -0.62, "rev-vdW-DF2": -0.6, "RPBE": -0.94, "ωB97M-V": -0.68}], "agreement": {"margin": 0.03, "all methods but RPBE": {"on_each_member's_sign": {"agree": 4, "disagree": 0}, "on_each_pair's_order": {"agree": 4, "disagree": 1, "too_close_to_tell": 1}}, "all methods": {"on_each_member's_sign": {"agree": 4, "disagree": 0}, "on_each_pair's_order": {"agree": 4, "disagree": 1, "too_close_to_tell": 1}}, "HSE06-D3(BJ) against r²SCAN+rVV10": {"on_each_member's_sign": {"agree": 4, "disagree": 0}, "on_each_pair's_order": {"agree": 5, "disagree": 0, "too_close_to_tell": 1}, "mean_difference": 0.0525, "mean_absolute_difference_as_percent_of_the_mean_size": 12.3, "mean_absolute_difference_in_changes_between_members_as_percent_of_their_mean_size": 22.9}, "rev-vdW-DF2 against r²SCAN+rVV10": {"on_each_member's_sign": {"agree": 4, "disagree": 0}, "on_each_pair's_order": {"agree": 5, "disagree": 0, "too_close_to_tell": 1}, "mean_difference": 0.075, "mean_absolute_difference_as_percent_of_the_mean_size": 17.5, "mean_absolute_difference_in_changes_between_members_as_percent_of_their_mean_size": 20.2}, "ωB97M-V against r²SCAN+rVV10": {"on_each_member's_sign": {"agree": 4, "disagree": 0}, "on_each_pair's_order": {"agree": 4, "disagree": 0, "too_close_to_tell": 2}, "mean_difference": -0.015, "mean_absolute_difference_as_percent_of_the_mean_size": 7.0, "mean_absolute_difference_in_changes_between_members_as_percent_of_their_mean_size": 25.7}, "RPBE against r²SCAN+rVV10": {"on_each_member's_sign": {"agree": 4, "disagree": 0}, "on_each_pair's_order": {"agree": 5, "disagree": 0, "too_close_to_tell": 1}, "mean_difference": -0.247, "mean_absolute_difference_as_percent_of_the_mean_size": 57.9, "mean_absolute_difference_in_changes_between_members_as_percent_of_their_mean_size": 89.0}}}]}